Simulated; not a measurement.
{"fragment": "I", "formula": "I", "face": "Mo₃Si(110)", "about": "Part of a network of reactions for the thermal atomic layer deposition of Mo3Si on itself. The slab was cut from the crystal at rev-vdW-DF2's lattice (a = 4.891 Å), and is 6.7 Å thick, with its lowest 44% of atoms held and Si outermost. In rev-vdW-DF2 it had the lowest surface energy of 15 endings of 5 low-index faces that aren't polar, each in its smallest cell, at chemical potentials midway between those of the film's equilibria with its two neighbouring solids. In rev-vdW-DF2's tests of this slab with Cl, CO and an adatom, a finer k-mesh than the energies' moved an energy of adsorption by up to 0.008 eV (0.5%), a wider cell (where the site was the same) by 0.005 eV (0.3%), and more held layers by 0.05 eV (3.1%), where the percentages are of those energies' mean size.", "method": "Plane-wave PAW DFT. rev-vdW-DF2 made the structures and vibrations, from starts that learned potentials proposed, and r²SCAN+rVV10, optB88-vdW and RPBE are single points on those structures. optB88-vdW is close kin to rev-vdW-DF2, so their agreement shows little, and RPBE has no dispersion, so it binds large fragments too weakly. A star marks what is adsorbed. Each fragment is alone in its cell on a clean face, where a film that grows is crowded and rough. Energies are electronic, with no zero-point energy unless they say so. The slab is Mo48Si24, with its lowest 32 atoms held, in a cell of 1.35 nm² by 22.5 Å, with a dipole correction. Its k-mesh is 2×2 shifted for structures and 3×3 shifted for energies, which are extrapolated from a Gaussian smearing of 0.2 eV. Each energy had a search for lower electronic states. rev-vdW-DF2's also tested for a magnet, and the other methods have spin only where it found one. Free molecules and solids were relaxed in rev-vdW-DF2 too, in cells and meshes of their own, and each method has one cutoff for them and the slab. Atoms count as bonded within 1.22 times the sum of their covalent radii plus 0.1 Å, and hollows of different stacking aren't told apart. Wavenumbers are with the slab held still, so by the reduced mass the stretch of a bond to one of its atoms is too low, by up to about half where that atom is much the lighter.", "search": "The learned potential PET-MAD relaxed 32 starts, which were made by docking it at random sites. Another learned potential relaxed 48 more starts. DFT relaxed 3 of the proposed structures.", "known_errors": ["Against 9 binding energies of H, O and small molecules on Ru, Rh and Ir, derived from measurements, the mean absolute error was 0.33 eV (29% of the mean size) in rev-vdW-DF2, 0.49 (43%) in r²SCAN+rVV10, 0.33 (29%) in optB88-vdW and 0.29 (25%) in RPBE. In rev-vdW-DF2, all of them were too strong. RPBE's error is mostly that of NH₃ and two alkanes, which it binds too weakly or not at all. In rev-vdW-DF2, 7 differences between them of over 0.2 eV (0.61 on average) were 25% off, and 100% had the right sign. So rev-vdW-DF2 missed our pass mark (0.2 eV and 25%, with differences under 50% off and 85% right in sign). Trends between faces are barely tested. No measured case had a halogen, a precursor or a large ligand, or was on Mo or a compound.", "A random 75 early fragments were searched again, about three times as hard and from another seed. In rev-vdW-DF2 that found a state over 0.1 eV lower (3% of a mean formation energy) in 6 of them, by at most 0.8 eV. The larger ones among them had had about 50 to 65 starts on PET-MAD, where later ones have 112."], "adsorption_energy_eV": {"reaction": "I(g) → I*", "unpaired_electrons_in_the_gas": 1, "rev-vdW-DF2": -2.56, "r²SCAN+rVV10": -2.55, "optB88-vdW": -2.55, "RPBE": -2.02, "range": "0.54 eV, 22% of their mean size (0.01 eV without RPBE)", "signs": "agree"}, "formation_energy_eV": {"reaction": "HI(g) → I* + 0.5 H2(g)", "rev-vdW-DF2": -1.43, "r²SCAN+rVV10": -1.46, "optB88-vdW": -1.47, "RPBE": -0.99, "range": "0.48 eV, 36% of their mean size (0.04 eV without RPBE)", "signs": "agree"}, "desorption": {"about": "Whole, by detailed balance with an ideal gas, assuming that every collision sticks with no barrier, on 15 sites a nm². It may react sooner. The adsorbate's atoms vibrate harmonically on a rigid slab, with imaginary modes and those under 50 cm⁻¹ raised to that, which understates the entropy of what is loosely bound.", "°C": [200, 300, 400], "rev-vdW-DF2_zero_point_change_on_adsorbing_eV": 0.01, "free_energy_of_adsorption_at_10_Pa_eV": {"rev-vdW-DF2": [-1.58, -1.38, -1.18], "r²SCAN+rVV10": [-1.57, -1.37, -1.17], "optB88-vdW": [-1.57, -1.37, -1.17], "RPBE": [-1.04, -0.84, -0.64]}, "log10_rate_constant_per_s": {"rev-vdW-DF2": [-13.0, -8.3, -5.0], "r²SCAN+rVV10": [-12.9, -8.3, -5.0], "optB88-vdW": [-12.9, -8.2, -4.9], "RPBE": [-7.3, -3.6, -1.0], "range": [5.7, 4.7, 4.0], "range_without_RPBE": [0.1, 0.1, 0.1]}}, "in_rev-vdW-DF2": {"bonded": "I to 1 Mo and 1 Si", "bonds_to_the_slab_Å": {"I1–Si(s)": [2.71], "I1–Mo(s)": [2.95]}, "bader_charge_e": -0.37, "work_function_eV": {"clean": 4.7, "with_it": 4.83}, "d_band_centre_of_the_bonded_atoms_when_clean_eV": -0.28, "largest_move_of_a_slab_atom_Å": 0.1, "wavenumbers_cm-1": "39 47 106", "poses_and_their_eV_above_it_on_the_structures_mesh": [["I to 1 Mo and 1 Si", 0.0], ["I to 2 Mo and 2 Si", 0.15]], "structure_Å": "I1 0.00 0.00 2.20; Mo(s) 0.30 -1.05 -0.53; Si(s) -1.35 0.91 0.04"}, "run_times": ["a search for a fragment's poses with the learned potential PET-MAD (73 atoms): 72 s on 16 vCPUs (AMD EPYC).", "relaxations with a learned potential, and not DFT (73 atoms): 2 s on one shared H100.", "rev-vdW-DF2 relaxation of a slab, 4 runs (72 to 73 atoms): 31 to 102 s each on 16 vCPUs (AMD EPYC).", "rev-vdW-DF2 single point on a slab, with a search for lower electronic states, 3 runs (72 to 73 atoms): 19 to 334 s each on 16 vCPUs (AMD EPYC).", "r²SCAN+rVV10 single point on a slab, with a search for lower electronic states, 2 runs (72 to 73 atoms): 95 to 187 s each on 16 vCPUs (AMD EPYC).", "optB88-vdW single point on a slab, with a search for lower electronic states, 2 runs (72 to 73 atoms): 30 to 58 s each on 16 vCPUs (AMD EPYC).", "RPBE single point on a slab, with a search for lower electronic states, 2 runs (72 to 73 atoms): 39 to 53 s each on 16 vCPUs (AMD EPYC, Intel Xeon).", "rev-vdW-DF2 force constants of an adsorbate by finite differences in the DFT code (73 atoms): 129 s on 16 vCPUs (Intel Xeon)."]}